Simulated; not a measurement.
{"formula": "Ca4Cu3Zn2P5", "space_group": "P6_3/mmc", "property": "elastic stiffness", "method": {"name": "r²SCAN, from the stresses under strains of about 1% with the atoms relaxed, at 0 K", "program": "dft", "known_error": "In our tests of r²SCAN on semiconductors and insulators without moments, the bulk modulus was typically 6% from the measured one (167 crystals), and the shear modulus 4%, mostly too high (57)."}, "notes": ["The constants are the independent ones, in Voigt's notation, with x along a and y in the plane of a and b.", "The first three moduli are a polycrystal's, as Hill's means of Reuss's and Voigt's bounds, and they give the sound speeds and the Debye temperature. The hydrostatic bulk modulus is a single crystal's, in the limit of zero pressure. The minimum conductivity is Cahill's estimate of what vibrations alone would carry in the same solid fully disordered, at high temperature, and isn't the crystal's.", "An elastically stable crystal can still have unstable vibrations."], "caution": "The crystal's structure or ground state is in some doubt; see the notes after the results.", "structure": {"cell": {"a": 4.013, "c": 37.248}, "sites": [["Ca", "4e", 0, 0, 0.0914], ["Ca", "4e", 0, 0, 0.1971], ["Cu", "2c", "1/3", "2/3", 0.25], ["Cu", "4f", "1/3", "2/3", 0.6438], ["Zn", "4f", "1/3", "2/3", 0.0244], ["P", "2d", "1/3", "2/3", 0.75], ["P", "4f", "1/3", "2/3", 0.1442], ["P", "4f", "1/3", "2/3", 0.5432]], "relaxed_in": "r²SCAN", "starting_structure": "a measured one from the Crystallography Open Database"}, "values": {"bulk_modulus_GPa": 78.5, "shear_modulus_GPa": 54.9, "young_modulus_GPa": 134, "poisson_ratio": 0.22, "elastically_stable": true, "elastic_constants_GPa": {"C11": 187, "C12": 45.9, "C13": 35.5, "C33": 118, "C44": 43.4}, "density_g_per_cm3": 4.07, "hydrostatic_bulk_modulus_GPa": 76.4, "bulk_modulus_bounds_GPa": [76.4, 80.6], "shear_modulus_bounds_GPa": [53.3, 56.5], "universal_anisotropy_index": 0.35, "bulk_over_shear_modulus": 1.43, "young_moduli_along_x_y_z_GPa": [169, 169, 107], "linear_compressibilities_along_x_y_z_per_TPa": [3.31, 3.31, 6.47], "longitudinal_sound_speed_km_per_s": 6.11, "transverse_sound_speed_km_per_s": 3.67, "mean_sound_speed_km_per_s": 4.06, "debye_temperature_K": 457, "minimum_lattice_thermal_conductivity_W_per_m_K": 1.1}, "ground_state": {"method": "r²SCAN", "program": "dft", "energy_above_hull_meV_per_atom": 0, "magnetic_order": "none"}, "notes_on_the_results": {"notes": ["The remaining notes are on the crystal's structure and ground state.", "In r²SCAN, a gap as narrow as this crystal's is often half the real one, or less."]}, "run_times": {"this_property": ["r²SCAN relaxation in a fixed cell for the elastic constants, 4 runs (28 atoms, 578 k-points, 5 steps): 3.2 to 9.1 min each on 16 vCPUs, summing to 30 min."]}}